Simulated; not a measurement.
{"step": "CHOH* → COH* + H*", "face": "D0₂₃-ZrAl₃(110)", "about": "Part of a network of reactions for the thermal atomic layer deposition of ZrAl3 on itself. The slab was cut from the crystal at rev-vdW-DF2's lattice (a = 4.007, c = 17.296 Å), and is 8.6 Å thick, with its lowest 57% of atoms held and Al outermost. In rev-vdW-DF2 it had the lowest surface energy of 26 endings of 5 low-index faces that aren't polar, each in its smallest cell, at chemical potentials midway between those of the film's equilibria with its two neighbouring solids. In rev-vdW-DF2's tests of this slab with Cl, CO and an adatom, a finer k-mesh than the energies' moved an energy of adsorption by up to 0.03 eV (1.9%), a wider cell (where the site was the same) by 0.01 eV (0.7%), and more held layers by 0.05 eV (3.6%), where the percentages are of those energies' mean size. The film is taken to be this form of the crystal, though it may grow in another, or be amorphous.", "method": "Plane-wave PAW DFT in our DFT code. rev-vdW-DF2 made the structures and vibrations, from starts that learned potentials proposed, and r²SCAN+rVV10, optB88-vdW and RPBE are single points on those structures. optB88-vdW is close kin to rev-vdW-DF2, so their agreement shows little, and RPBE has no dispersion, so it binds large fragments too weakly. A star marks what is adsorbed. Each fragment is alone in its cell on a clean face, where a film that grows is crowded and rough. Energies are electronic, with no zero-point energy unless they say so. The slab is Al66Zr18, with its lowest 48 atoms held, in a cell of 1.47 nm² by 25 Å, with a dipole correction. Its k-mesh is 2×2 shifted for structures and 3×3 shifted for energies, which are extrapolated from a Gaussian smearing of 0.2 eV. Each energy had a search for lower electronic states. rev-vdW-DF2's also tested for a magnet, and the other methods have spin only where it found one. Wavenumbers are with the slab held still, so by the reduced mass the stretch of a bond to one of its atoms is too low, by up to about half where that atom is much the lighter. Reactants and products are each at their lowest found, and apart, from runs that aren't among those timed here. Atoms count as bonded within 1.22 times the sum of their covalent radii plus 0.1 Å, and hollows of different stacking aren't told apart.", "search": "The learned potential PET-MAD began 18 scans and 40 guesses with the bonds half made, and refined the lowest, which it also tried at 24 other places. Another learned potential climbed from 32 copies of the lowest tops. DFT tried 4 of the lowest paths, and a lower one may exist. Moves between sites and conformers are taken to be faster than the step. One calculator jumped between all these structures, which is the likely cause of any warning on its trajectory's energy.", "known_errors": ["Against 15 barriers of small molecules on Ru, Rh, Ir and NiAl, derived from measurements (three are those of functionals that match molecular beams, one of them RPBE), the mean absolute error was 0.41 eV (46% of the mean size) in rev-vdW-DF2, 0.50 (55%) in r²SCAN+rVV10, 0.35 (39%) in optB88-vdW and 0.16 (18%) in RPBE. On average rev-vdW-DF2 put the 7 from the gas 0.56 eV (77%) too low, the 5 splittings on the surface 0.29 eV (31%) too low and the 3 recombinations 0.28 eV (22%) too high. In rev-vdW-DF2, 29 differences between them of over 0.2 eV (0.87 on average) were 58% off, and 86% had the right sign. So rev-vdW-DF2 missed our pass mark (0.2 eV and 25%, with differences under 50% off and 85% right in sign). RPBE met it. Trends between faces are barely tested. No measured case had a halogen, a precursor or a large ligand, or was on Mo or a silicide.", "A random 162 steps were searched again on PET-MAD alone, about three times as hard and from another seed. In rev-vdW-DF2 its top was over 0.1 eV lower (about 14% of a typical barrier) in 24, and that much higher in 11. Only 10 of the lower ones were converged saddles that lead to the products, and those were at most 0.5 eV lower.", "As a test of the program alone, VASP made r²SCAN+rVV10 single points on the same structures for 1099 steps of smaller fragments without spin. Its barriers differed from our DFT code's by a mean 0.004 eV (0.6% of their mean size), and by at most 0.03."], "outcome": "The top is a saddle that was converged on DFT's forces, with a negative curvature along its mode. DFT relaxations from its two sides gave the structures before and after it. Those could stop at 0.05 eV/Å, so either may be a shelf and no true minimum.", "top_above_the_reactants_eV": {"rev-vdW-DF2": 1.06, "r²SCAN+rVV10": 1.15, "optB88-vdW": 1.13, "RPBE": 1.26, "range": "0.20 eV, 17% of their mean size (0.09 eV without RPBE)"}, "reaction_energy_eV": {"rev-vdW-DF2": 0.43, "r²SCAN+rVV10": 0.45, "optB88-vdW": 0.46, "RPBE": 0.75, "range": "0.32 eV, 61% of their mean size (0.03 eV without RPBE)", "signs": "agree"}, "rates": {"about": "By transition-state theory, at kT/h over the highest in free energy of the top and the two sides, with no tunnelling, diffusion or count of equivalent paths. Where two fragments meet, a constant is per site, and is to be multiplied by both coverages. The adsorbate's atoms vibrate harmonically on a rigid slab, with imaginary modes and those under 50 cm⁻¹ raised to that, which understates the entropy of what is loosely bound.", "°C": [200, 300, 400], "forward": {"rev-vdW-DF2_zero_point_change_to_the_top_eV": -0.15, "rev-vdW-DF2_prefactor_over_the_top_at_300_°C_per_s": "2.9e+12", "log10_rate_constant_per_s": {"rev-vdW-DF2": [2.7, 4.4, 5.7], "r²SCAN+rVV10": [1.8, 3.7, 5.0], "optB88-vdW": [1.9, 3.8, 5.1], "RPBE": [0.6, 2.7, 4.2], "range": [2.1, 1.7, 1.5], "range_without_RPBE": [0.9, 0.7, 0.7]}}, "backward": {"rev-vdW-DF2_zero_point_change_to_the_top_eV": -0.02, "rev-vdW-DF2_prefactor_over_the_top_at_300_°C_per_s": "2.2e+13", "log10_rate_constant_per_s": {"rev-vdW-DF2": [6.8, 8.0, 8.9], "r²SCAN+rVV10": [6.1, 7.4, 8.3], "optB88-vdW": [6.4, 7.6, 8.5], "RPBE": [8.1, 9.0, 9.7], "range": [2.0, 1.6, 1.4], "range_without_RPBE": [0.7, 0.6, 0.6]}}}, "in_rev-vdW-DF2": {"apart": {"CHOH*": "C to 2 Al", "COH*": "C to 3 Al and 1 Zr; O to 1 Al", "H*": "H to 2 Al"}, "along_the_path": {"before": {"eV_against_the_top_on_the_structures_mesh": -0.82, "parting_C1–H2_Å": 1.1, "bonded": "C to 2 Al and 1 Zr; O to 1 Al"}, "top": {"eV_against_the_top_on_the_structures_mesh": 0.0, "parting_C1–H2_Å": 1.61, "bonded": "C to 2 Al and 1 Zr; H to 1 Al and 1 Zr"}, "after": {"eV_against_the_top_on_the_structures_mesh": -0.28, "parting_C1–H2_Å": 2.72, "bonded": "C to 2 Al and 1 Zr; H to 2 Al and 1 Zr"}}, "at_the_top": {"bonds_to_the_slab_Å": {"C1–Al(s)": [1.96, 2.14], "C1–Zr(s)": [2.33], "H2–Zr(s)": [1.93], "H2–Al(s)": [2.02]}, "own_bonds_Å": {"C1–O3": 1.39, "O3–H4": 0.99}, "bader_charge_e": -1.87, "bader_charges_e": {"C1": -0.91, "H2": -0.43, "O3": -1.05, "H4": 0.52}, "work_function_eV": {"clean": 4.21, "with_it": 4.28}, "d_band_centre_of_the_bonded_atoms_when_clean_eV": 1.24, "largest_move_of_a_slab_atom_Å": 0.31, "wavenumbers_cm-1": "898i 119 155 284 404 447 479 585 1016 1240 1528 3406", "structure_Å": "C1 0.00 0.00 0.59; H2 -1.44 0.70 0.43; O3 0.19 0.39 1.91; H4 0.14 1.38 1.96; Zr(s) -0.78 0.98 -1.37; Al(s) 1.88 0.49 -0.32; Al(s) -0.24 -1.82 -0.11; Al(s) -3.29 1.41 0.02"}}, "run_times": ["a search for a fragment's poses with the learned potential PET-MAD (88 atoms): 199 s on 16 vCPUs (AMD EPYC).", "a search for a step's saddles with the learned potential PET-MAD (88 atoms): 583 s on 16 vCPUs (AMD EPYC).", "rev-vdW-DF2 search for a saddle and its ends in our DFT code, with the learned potential PET-MAD choosing the steps, 2 runs (88 atoms): 615 to 616 s each on 16 vCPUs (AMD EPYC, Intel Xeon).", "rev-vdW-DF2 relaxation of a slab in our DFT code (84 atoms): 34 s on 16 vCPUs (Intel Xeon).", "rev-vdW-DF2 single point on a slab in our DFT code, with a search for lower electronic states, 3 runs (84 to 88 atoms): 63 to 272 s each on 16 vCPUs (AMD EPYC, Intel Xeon).", "r²SCAN+rVV10 single point on a slab in our DFT code, with a search for lower electronic states, 2 runs (84 to 88 atoms): 99 to 158 s each on 16 vCPUs (AMD EPYC, Intel Xeon).", "optB88-vdW single point on a slab in our DFT code, with a search for lower electronic states, 2 runs (84 to 88 atoms): 40 to 56 s each on 16 vCPUs (AMD EPYC).", "RPBE single point on a slab in our DFT code, with a search for lower electronic states, 2 runs (84 to 88 atoms): 31 to 60 s each on 16 vCPUs (AMD EPYC, Intel Xeon).", "searches for saddles and their ends with a learned potential, and not DFT (88 atoms): 23 s on one shared H100.", "rev-vdW-DF2 force constants of an adsorbate by finite differences in our DFT code (88 atoms): 286 s on 16 vCPUs (AMD EPYC)."]}